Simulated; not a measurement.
{"formula": "Hf2Ru3Si4", "space_group": "C2/c", "property": "relaxed structure and formation energy", "method": {"name": "r²SCAN", "program": "dft", "known_error": "On alloys and other crystals with few anions or none in our tests, it missed measured formation enthalpies by 0.05 eV per atom and volumes by 1.5% on average. Its competing phases and elements may have used one too. Put on one zero, their energies agreed within 0.13 meV per atom in nine of ten, but about one magnetic run in fifty ended in another state."}, "notes": ["A learned potential took the relaxation's first steps, and DFT finished it. No distortion of lower symmetry was looked for, except any that an order of spins or orbitals brings, so the crystal may be unstable against one.", "The values with spin–orbit coupling rest on a further run, with no atom moved. All the others leave it out.", "The hull is built from a list of measured and predicted phases of these elements, in the same method. Most of those were relaxed by a learned potential and then loosely by DFT, which in a few left the potential's cell as it was.", "In our tests the cohesive energies of 22 transition metals missed by 0.4 eV per atom on average, and a compound carries its elements' errors in proportion.", "The states at the Fermi level are averaged over about 0.1 eV.", "A label such as Hf1 counts that element's sites, in the structure's order.", "The formation energy is relative to hcp Hf, hcp Ru and diamond Si.", "Our list of phases has no other structure of this formula, so none was compared."], "structure": {"cell": {"a": 18.883, "b": 5.315, "c": 13.227, "beta": 127.57}, "sites": [["Hf", "8f", 0.0738, 0.1287, 0.1488], ["Hf", "8f", 0.1661, 0.3715, 0.8623], ["Ru", "8f", 0.0211, 0.388, 0.9157], ["Ru", "8f", 0.123, 0.143, 0.4328], ["Ru", "8f", 0.2379, 0.0873, 0.7198], ["Si", "4e", 0, 0.3725, 0.25], ["Si", "4e", 0, 0.8806, 0.25], ["Si", "8f", 0.1135, 0.3585, 0.6058], ["Si", "8f", 0.1706, 0.2443, 0.0646], ["Si", "8f", 0.2352, 0.1234, 0.3961]], "relaxed_in": "r²SCAN", "before_relaxation": {"source": "a calculated one from the Materials Project", "space_group": "C2/c", "cell": {"a": 19.006, "b": 5.358, "c": 13.316, "beta": 127.58}, "sites": [["Hf", "8f", 0.0735, 0.1285, 0.1482], ["Hf", "8f", 0.1659, 0.3718, 0.8622], ["Ru", "8f", 0.0212, 0.387, 0.9157], ["Ru", "8f", 0.1227, 0.1439, 0.4326], ["Ru", "8f", 0.238, 0.0876, 0.7197], ["Si", "4e", 0, 0.3727, 0.25], ["Si", "4e", 0, 0.8814, 0.25], ["Si", "8f", 0.1132, 0.3578, 0.6057], ["Si", "8f", 0.1708, 0.2432, 0.0644], ["Si", "8f", 0.2345, 0.1229, 0.3955]]}}, "values": {"formation_energy_eV_per_atom": -0.868, "energy_above_hull_meV_per_atom": 0, "cohesive_energy_eV_per_atom": 6.46, "band_gap_eV": 0.0, "states_at_fermi_level_per_eV_per_atom": 0.34, "unenhanced_sommerfeld_coefficient_mJ_per_K2_per_mol_of_atoms": 0.81, "density_g_per_cm3": 9.76, "volume_Å3_per_atom": 14.61, "magnetic_order": "none", "formation_energy_with_spin_orbit_eV_per_atom": -0.867, "band_gap_with_spin_orbit_eV": 0.0, "states_at_fermi_level_with_spin_orbit_per_eV_per_atom": 0.34, "dimensions_of_bonding": 3, "is_polar": false, "nearest_neighbours_Å": {"Ru–Si": 2.35, "Hf–Si": 2.68}, "neighbours": {"Hf1": "7 Si at 2.73 to 3.29 Å, 7 Ru at 2.87 to 3.27 Å and 3 Hf (1 at 3.43 and 2 at 3.47 Å)", "Hf2": "8 Si at 2.68 to 2.90 Å, 7 Ru at 2.86 to 3.48 Å and 3 Hf (1 at 3.30 and 2 at 3.47 Å)", "Ru1": "5 Si at 2.35 to 2.44 Å, 5 Hf at 2.94 to 3.22 Å and 2 Ru at 3.03 and 3.07 Å", "Ru2": "6 Si at 2.42 to 2.66 Å, 4 Hf at 3.02 to 3.27 Å and 2 Ru at 3.03 and 3.07 Å", "Ru3": "6 Si at 2.36 to 2.62 Å, 3 Ru (2 at 2.73 and 1 at 3.03 Å) and 4 Hf (2 at 2.86 to 2.87 and 2 at 3.23 to 3.28 Å)", "Si1": "4 Ru (2 at 2.35 and 2 at 2.42 Å), 2 Si at 2.61 and 2.70 Å and 4 Hf (2 at 2.77 and 2 at 2.87 Å)", "Si2": "4 Ru (2 at 2.44 and 2 at 2.52 Å), 2 Si at 2.61 and 2.70 Å and 4 Hf (2 at 2.78 and 2 at 2.86 Å)", "Si3": "5 Ru at 2.36 to 2.66 Å, 2 Si at 2.58 and 2.88 Å and 4 Hf at 2.85 to 3.29 Å", "Si4": "4 Ru at 2.38 to 2.48 Å, 2 Si at 2.52 and 2.58 Å and 3 Hf (1 at 2.68, 1 at 2.71 and 1 at 2.73 Å)", "Si5": "4 Ru at 2.43 to 2.62 Å, 3 Si (1 at 2.52, 1 at 2.79 and 1 at 2.88 Å) and 4 Hf at 2.80 to 2.90 Å"}, "lowest_mixture_of_other_formulas": [{"formula": "HfRuSi", "space_group": "Ima2", "share_of_atoms": 0.667, "formation_energy_eV_per_atom": -0.994, "structure_is_from": "the Materials Project"}, {"formula": "RuSi2", "space_group": "Cmce", "share_of_atoms": 0.333, "formation_energy_eV_per_atom": -0.566, "structure_is_from": "the Materials Project"}], "energy_above_that_mixture_meV_per_atom": -17}, "notes_on_the_results": {"notes": ["The relaxed crystal is itself among the listed phases, one from the Materials Project, and the Materials Project or the COD lists a sample in its space group.", "No lower state came from starting with parallel or opposed spins."]}, "run_times": {"relaxation_and_ground_state": ["The learned potential PET-MAD, first guess at the structure, which DFT may not use (36 atoms): 14 s on 4 vCPUs (AMD EPYC).", "r²SCAN single point, 12 runs: from 21 s (36 atoms, 81 k-points, light settings) to 4.0 min (72 atoms, 48 k-points, spin-polarised, light settings) on 16 vCPUs (AMD EPYC), summing to 15 min.", "r²SCAN relaxation (36 atoms, 81 k-points, 7 steps): 50 s on 16 vCPUs (AMD EPYC).", "r²SCAN single point with band energies (36 atoms, 108 k-points, bands at 147 k-points): 94 s on 16 vCPUs (AMD EPYC).", "r²SCAN single point with density of states (36 atoms, 54 k-points, 432-point k-mesh for the density of states): 48 s on 16 vCPUs (AMD EPYC).", "r²SCAN+SOC single point with density of states (36 atoms, 54 k-points, 432-point k-mesh for the density of states): 4.1 min on 16 vCPUs (AMD EPYC).", "Together these used 6.0 vCPU-hours."]}}